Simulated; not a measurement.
{"step": "SiBr3N(CH3)2* → SiBr2N(CH3)2* + Br*", "face": "HfSi(210)", "about": "Part of a network of reactions for the thermal atomic layer deposition of HfSi on itself. The slab was cut from the crystal at rev-vdW-DF2's lattice (a = 6.878, b = 3.778, c = 5.234 Å), and is 6.0 Å thick, with its lowest 42% of atoms held and Si outermost. In rev-vdW-DF2 it had the lowest surface energy of 39 endings of 9 low-index faces that aren't polar, each in its smallest cell, at chemical potentials midway between those of the film's equilibria with its two neighbouring solids. In rev-vdW-DF2's tests of this slab with Cl, CO and an adatom, a finer k-mesh than the energies' moved an energy of adsorption by up to 0.004 eV (0.2%), a wider cell (where the site was the same) by 0.009 eV (0.5%), and more held layers by 0.07 eV (4.1%), where the percentages are of those energies' mean size.", "method": "Plane-wave PAW DFT in our DFT code. rev-vdW-DF2 made the structures and vibrations, from starts that learned potentials proposed, and r²SCAN+rVV10, optB88-vdW and RPBE are single points on those structures. optB88-vdW is close kin to rev-vdW-DF2, so their agreement shows little, and RPBE has no dispersion, so it binds large fragments too weakly. A star marks what is adsorbed. Each fragment is alone in its cell on a clean face, where a film that grows is crowded and rough. Energies are electronic, with no zero-point energy unless they say so. The slab is Hf24Si24, with its lowest 20 atoms held, in a cell of 1.07 nm² by 25 Å, with a dipole correction. Its k-mesh is 2×2 shifted for structures and 3×3 for energies, which are extrapolated from a Gaussian smearing of 0.2 eV. Each energy had a search for lower electronic states. rev-vdW-DF2's also tested for a magnet, and the other methods have spin only where it found one. Wavenumbers are with the slab held still, so by the reduced mass the stretch of a bond to one of its atoms is too low, by up to about half where that atom is much the lighter. Reactants and products are each at their lowest found, and apart, from runs that aren't among those timed here. For a metal complex that any cycle doses, a whole silane, H2, O2, O3 and N2O, that is only among the forms in which it lands from the gas. Free molecules and solids were relaxed in rev-vdW-DF2 too, in cells and meshes of their own, and each method has one cutoff for them and the slab. Atoms count as bonded within 1.22 times the sum of their covalent radii plus 0.1 Å, and hollows of different stacking aren't told apart.", "search": "The learned potential PET-MAD began 18 scans and 40 guesses with the bonds half made, and refined the lowest, which it also tried at 24 other places. Another learned potential climbed from 32 copies of the lowest tops. DFT tried 3 of the lowest paths, and a lower one may exist. Moves between sites and conformers are taken to be faster than the step. One calculator jumped between all these structures, which is the likely cause of any warning on its trajectory's energy.", "known_errors": ["Against 15 barriers of small molecules on Ru, Rh, Ir and NiAl, derived from measurements (three are those of functionals that match molecular beams, one of them RPBE), the mean absolute error was 0.41 eV (46% of the mean size) in rev-vdW-DF2, 0.50 (55%) in r²SCAN+rVV10, 0.35 (39%) in optB88-vdW and 0.16 (18%) in RPBE. On average rev-vdW-DF2 put the 7 from the gas 0.56 eV (77%) too low, the 5 splittings on the surface 0.29 eV (31%) too low and the 3 recombinations 0.28 eV (22%) too high. In rev-vdW-DF2, 29 differences between them of over 0.2 eV (0.87 on average) were 58% off, and 86% had the right sign. So rev-vdW-DF2 missed our pass mark (0.2 eV and 25%, with differences under 50% off and 85% right in sign). RPBE met it. Trends between faces are barely tested. No measured case had a halogen, a precursor or a large ligand, or was on Mo or a silicide.", "A random 162 steps were searched again on PET-MAD alone, about three times as hard and from another seed. In rev-vdW-DF2 its top was over 0.1 eV lower (about 14% of a typical barrier) in 24, and that much higher in 11. Only 10 of the lower ones were converged saddles that lead to the products, and those were at most 0.5 eV lower.", "As a test of the program alone, VASP made r²SCAN+rVV10 single points on the same structures for 1099 steps of smaller fragments without spin. Its barriers differed from our DFT code's by a mean 0.004 eV (0.6% of their mean size), and by at most 0.03."], "outcome": "The top is a saddle that was converged on DFT's forces, with a negative curvature along its mode. DFT relaxations from its two sides gave the structures before and after it. Those could stop at 0.05 eV/Å, so either may be a shelf and no true minimum. The saddle's mode hardly changes the reacting Si–Br distance, so it's mainly another motion, such as a turn, a slide or an approach to the slab.", "top_above_the_reactants_eV": {"rev-vdW-DF2": 0.13, "r²SCAN+rVV10": 0.17, "optB88-vdW": 0.16, "RPBE": 0.38, "range": "0.25 eV, 119% of their mean size (0.04 eV without RPBE)"}, "top_above_the_free_molecule_eV": {"rev-vdW-DF2": -0.98, "r²SCAN+rVV10": -0.98, "optB88-vdW": -1.07, "RPBE": 0.55, "range": "1.62 eV, 181% of their mean size (0.09 eV without RPBE)", "signs": "differ, but only by RPBE's"}, "reaction_energy_eV": {"rev-vdW-DF2": -1.76, "r²SCAN+rVV10": -1.62, "optB88-vdW": -1.8, "RPBE": -1.16, "range": "0.64 eV, 40% of their mean size (0.18 eV without RPBE)", "signs": "agree"}, "rates": {"about": "By transition-state theory, at kT/h over the highest in free energy of the top and the two sides, with no tunnelling, diffusion or count of equivalent paths. Where two fragments meet, a constant is per site, and is to be multiplied by both coverages. The adsorbate's atoms vibrate harmonically on a rigid slab, with imaginary modes and those under 50 cm⁻¹ raised to that, which understates the entropy of what is loosely bound.", "°C": [200, 300, 400], "forward": {"rev-vdW-DF2_zero_point_change_to_the_top_eV": 0.02, "rev-vdW-DF2_prefactor_over_the_top_at_300_°C_per_s": "2.3e+11", "log10_rate_constant_per_s": {"rev-vdW-DF2": [9.8, 10.1, 10.2], "r²SCAN+rVV10": [9.4, 9.7, 10.0], "optB88-vdW": [9.5, 9.8, 10.1], "RPBE": [7.2, 7.9, 8.4], "range": [2.6, 2.2, 1.8], "range_without_RPBE": [0.4, 0.4, 0.2]}}, "backward": {"rev-vdW-DF2_zero_point_change_to_the_top_eV": 0.03, "rev-vdW-DF2_prefactor_over_the_top_at_300_°C_per_s": "9.6e+11", "log10_rate_constant_per_s": {"rev-vdW-DF2": [-8.4, -4.9, -2.4], "r²SCAN+rVV10": [-7.4, -4.0, -1.7], "optB88-vdW": [-9.2, -5.5, -2.9], "RPBE": [-4.7, -1.8, 0.2], "range": [4.5, 3.7, 3.1], "range_without_RPBE": [1.8, 1.5, 1.2]}}, "from_the_gas": {"about": "Of an ideal gas that is trapped at every collision, and then either leaves or takes this step, on 15 sites a nm².", "collisions_per_site_and_s_at_10_Pa": [4600.0, 4200.0, 3800.0], "log10_chance_per_collision": {"rev-vdW-DF2": [0.0, 0.0, -0.1], "r²SCAN+rVV10": [0.0, 0.0, -0.1], "optB88-vdW": [0.0, 0.0, 0.0], "RPBE": [-13.1, -11.9, -11.0], "range": [13.1, 11.9, 11.0], "range_without_RPBE": [0.0, 0.0, 0.1]}}}, "in_rev-vdW-DF2": {"apart": {"SiBr3N(CH3)2*": "Br to 1 Hf", "Br*": "Br to 1 Hf", "SiBr2N(CH3)2*": "N to 1 Hf; Si to 1 Hf and 1 Si; Br to 1 Hf (×2)"}, "along_the_path": {"before": {"eV_against_the_top_on_the_structures_mesh": -0.04, "parting_Si10–Br13_Å": 2.22, "bonded": "N to 1 Hf; Br to 1 Hf"}, "top": {"eV_against_the_top_on_the_structures_mesh": 0.0, "parting_Si10–Br13_Å": 2.26, "bonded": "N to 1 Hf; Br to 1 Hf"}, "after": {"eV_against_the_top_on_the_structures_mesh": -1.57, "parting_Si10–Br13_Å": 4.14, "bonded": "N to 1 Hf; Si to 1 Hf and 1 Si; Br to 1 Hf (×2)"}}, "at_the_top": {"bonds_to_the_slab_Å": {"N5–Hf(s)": [2.49], "Br11–Hf(s)": [2.97]}, "own_bonds_Å": {"C1–N5": 1.5, "N5–C6": 1.5, "N5–Si10": 1.81, "Si10–Br11": 2.29, "Si10–Br12": 2.28, "Si10–Br13": 2.26}, "bader_charge_e": -0.26, "bader_charges_e": {"C1": 0.25, "N5": -1.42, "C6": 0.25, "Si10": 2.39, "Br11": -0.64, "Br12": -0.63, "Br13": -0.63}, "work_function_eV": {"clean": 4.4, "with_it": 4.14}, "d_band_centre_of_the_bonded_atoms_when_clean_eV": 1.42, "largest_move_of_a_slab_atom_Å": 0.19, "wavenumbers_cm-1": "41i 25 34 41 62 68 93 109 127 137 186 197 226 255 275 303 333 387 449 459 616 850 978 1071 1078 1133 1196 1380 1405 1418 1428 1434 1444 2918 2928 2992 2997 3025 3028", "structure_Å": "C1 0.00 0.00 2.69; H2 -0.09 -0.08 3.78; H3 -0.69 -0.71 2.21; H4 -0.27 1.02 2.37; N5 1.39 -0.33 2.24; C6 1.75 -1.68 2.78; H7 0.99 -2.40 2.44; H8 1.78 -1.67 3.88; H9 2.72 -2.00 2.38; Si10 2.57 0.89 2.86; Br11 2.07 3.00 2.14; Br12 2.03 1.14 5.07; Br13 4.71 0.20 3.15; Hf(s) 1.39 -0.36 -0.25; Hf(s) 2.02 2.89 -0.83"}}, "notes": ["SiBr3N(CH3)2* is taken as it lands from the gas, with no full bond from its Si to the slab. A form with one may be much lower, and may be the one in which it lands on another face.", "In RPBE the reactant lies above the free molecule at this structure, so that method's rates here mean little."], "doubts": ["Some of these results are doubtful; see the notes after them."], "notes_on_the_results": {"doubts": ["SiBr2N(CH3)2* is 0.45 eV higher in rev-vdW-DF2 in the lowest pose found with no bond past the usual limit."]}, "run_times": ["a search for a fragment's poses with the learned potential PET-MAD (61 atoms): 673 s on 16 vCPUs (Intel Xeon).", "a search for a step's saddles with the learned potential PET-MAD (61 atoms): 784 s on 16 vCPUs (Intel Xeon).", "rev-vdW-DF2 search for a saddle and its ends in our DFT code, with the learned potential PET-MAD choosing the steps (61 atoms): 857 s on 16 vCPUs (AMD EPYC).", "rev-vdW-DF2 relaxation of a slab in our DFT code (48 atoms): 69 s on 16 vCPUs (Intel Xeon).", "rev-vdW-DF2 single point on a slab in our DFT code, with a search for lower electronic states, 3 runs (48 to 61 atoms): 46 to 451 s each on 16 vCPUs (AMD EPYC, Intel Xeon).", "r²SCAN+rVV10 single point on a slab in our DFT code, with a search for lower electronic states, 2 runs (48 to 61 atoms): 94 to 160 s each on 16 vCPUs (AMD EPYC, Intel Xeon).", "optB88-vdW single point on a slab in our DFT code, with a search for lower electronic states, 2 runs (48 to 61 atoms): 55 to 65 s each on 16 vCPUs (AMD EPYC, Intel Xeon).", "RPBE single point on a slab in our DFT code, with a search for lower electronic states, 2 runs (48 to 61 atoms): 33 to 77 s each on 16 vCPUs (AMD EPYC, Intel Xeon).", "searches for saddles and their ends with a learned potential, and not DFT (61 atoms): 31 s on one shared H100.", "rev-vdW-DF2 force constants of an adsorbate by finite differences in our DFT code, 3 runs (61 atoms): 397 to 1,057 s each on 16 vCPUs (Intel Xeon)."]}